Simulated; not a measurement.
{"formula": "Rb5YO4", "space_group": "Pmmn", "property": "effective masses", "method": {"name": "r²SCAN+rVV10 without spin–orbit coupling or phonons, as the bare bands' conductivity masses, averaged over each edge's carriers at 300 K", "program": "The DFT code and BoltzTraP2 26.3.1", "known_error": "We have no test on bands as narrow as its holes', whose masses depend strongly on the functional, and whose real carriers often hop as small polarons, while in our tests the electrons' masses of 12 semiconductors were 8% off HSE06's."}, "notes": ["A carrier's mass is the harmonic mean over directions.", "The distance to the next band is the least at one k-point, among the states within 0.1 eV of the edge.", "The remaining notes are on the crystal's structure and ground state.", "The gap in r²SCAN+rVV10 is typically 20 to 30% too narrow, by our tests."], "values": {"electron_mass_mₑ": 0.48, "electron_masses_by_direction_mₑ": {"along a": 0.45, "along b": 0.47, "along c": 0.5}, "electron_density_of_states_mass_mₑ": 0.47, "effective_density_of_conduction_states_at_300_K_per_cm3": 8.1e+18, "conduction_bottom_at": "Γ", "distance_to_the_next_conduction_band_eV": 1.45, "hole_mass_mₑ": 5.0, "hole_masses_by_direction_mₑ": {"along a": 2.7, "along b": 7.8, "along c": 9.1}, "hole_density_of_states_mass_mₑ": 7.3, "effective_density_of_valence_states_at_300_K_per_cm3": 4.9e+20, "valence_top_at": "Γ", "distance_to_the_next_valence_band_eV": 0.0}, "structure": {"origin_choice": 2, "cell": {"a": 8.426, "b": 8.926, "c": 6.54}, "sites": [["Rb", "2a", 0.25, 0.25, 0.1642], ["Rb", "8g", 0.0152, 0.5609, 0.26], ["Y", "2b", 0.25, 0.75, 0.7847], ["O", "4e", 0.25, 0.5448, 0.9618], ["O", "4f", 0.5317, 0.25, 0.3876]], "relaxed_in": "r²SCAN+rVV10", "starting_structure": "a calculated one from the Alexandria database"}, "ground_state": {"method": "r²SCAN+rVV10", "program": "dft", "energy_above_hull_meV_per_atom": 28, "magnetic_order": "none"}, "run_times": {"this_property": ["r²SCAN+rVV10 single point with band energies, 5 runs (20 atoms, 24 k-points): from 12 s (bands at 170 k-points) to 21 s (bands at 320 k-points) on 16 vCPUs, summing to 81 s.", "r²SCAN+rVV10 single point with band energies, 2 runs (20 atoms, 24 k-points): 19 s (bands at 1 k-point) and 40 s (bands at 4 k-points) on 4 vCPUs (Intel Xeon).", "BoltzTraP2, band interpolation and Boltzmann transport (20 atoms, 13 bands, 345 irreducible k-points): 10 s on 4 vCPUs (AMD EPYC).", "Together these used 26 vCPU-minutes."]}}